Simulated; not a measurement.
{"formula": "Rb4K2In2O5", "space_group": "C2/m", "property": "electric field gradients and quadrupole couplings", "method": {"name": "r²SCAN", "program": "dft", "known_error": "In our tests on 74 crystals, 83 quadrupole couplings of various elements lay typically 10% from the measured ones, and within 25% four times in five, though small ones can be far off."}, "notes": ["The gradients are for atoms at rest. Vzz is the tensor's principal value of largest size. A coupling is the size of eQVzz/h, for the isotope's tabulated quadrupole moment Q (Stone, IAEA, INDC(NDS)-0833, 2021). A site's number counts its element's sites in the structure's order.", "Spin–orbit coupling is left out, which can move the gradients at and beside In. In our tests it moved some heavy elements' by next to nothing, and Bi's in Bi₂Se₃ by over half.", "The remaining notes are on the crystal's structure and ground state.", "The gap of an oxide of Zn, Cd, In or tetravalent Sn in r²SCAN is often half the real one."], "structure": {"cell": {"a": 7.082, "b": 12.656, "c": 6.394, "beta": 95.69}, "sites": [["Rb", "4g", 0, 0.2223, 0], ["Rb", "4i", 0.3762, 0, 0.2164], ["K", "4h", 0, 0.2499, 0.5], ["In", "4i", 0.1266, 0, 0.703], ["O", "2a", 0, 0, 0], ["O", "8j", 0.2058, 0.365, 0.2643]], "relaxed_in": "r²SCAN", "starting_structure": "a guess, made by putting other elements into another crystal's structure, and relaxing or resizing it with learned potentials"}, "values": {"sites": {"Rb1": {"Vzz_1e21_V_per_m2": -8.28, "asymmetry": 0.47, "isotope": "87Rb", "quadrupole_coupling_size_MHz": 26.7, "highest_NQR_line_MHz": 13.8}, "Rb2": {"Vzz_1e21_V_per_m2": -11.3, "asymmetry": 0.07, "isotope": "87Rb", "quadrupole_coupling_size_MHz": 36.6, "highest_NQR_line_MHz": 18.3}, "K": {"Vzz_1e21_V_per_m2": 2.3, "asymmetry": 0.62, "isotope": "39K", "quadrupole_coupling_size_MHz": 3.36, "highest_NQR_line_MHz": 1.78}, "In": {"Vzz_1e21_V_per_m2": 10.8, "asymmetry": 0.42, "Vzz_axis": "towards a neighbouring O", "isotope": "115In", "quadrupole_coupling_size_MHz": 202, "highest_NQR_line_MHz": 33.2}, "O1": {"Vzz_1e21_V_per_m2": 10.8, "asymmetry": 0.08, "isotope": "17O", "quadrupole_coupling_size_MHz": 6.69, "highest_NQR_line_MHz": 2.0}, "O2": {"Vzz_1e21_V_per_m2": 5.65, "asymmetry": 0.1, "isotope": "17O", "quadrupole_coupling_size_MHz": 3.5, "highest_NQR_line_MHz": 1.05}}}, "ground_state": {"method": "r²SCAN", "program": "dft", "energy_above_hull_meV_per_atom": 8, "magnetic_order": "none"}, "notes_on_the_results": {"notes": ["By Löwdin's projections, In's p orbital along the axis of Vzz holds 0.46 electrons, and the two across it 0.57 each on average. These counts move charge from anions to cations, so they compare only between sites with like neighbours, and to about 0.03 electron. In our tests an imbalance of under 0.2 electron followed the gradient poorly."]}, "run_times": {"this_property": ["r²SCAN single point with electric field gradients (13 atoms, 135 k-points): 24 s on 4 vCPUs (Intel Xeon).", "r²SCAN single point (13 atoms, 135 k-points): 31 s on 4 vCPUs (Intel Xeon).", "Together these used 3.7 vCPU-minutes."]}}